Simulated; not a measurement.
{"formula": "C20H20MnN2O8", "space_group": "P-1", "property": "relaxed structure and formation energy", "method": {"name": "r²SCAN+rVV10", "program": "dft", "known_error": "On molecular and organic crystals with hydrogen in our tests, none with a Hubbard U, it put 14 formation energies 0.1 eV per atom below their measured enthalpies, and made volumes 5% too small, on average. Its competing phases and elements may have used one too. Put on one zero, their energies agreed within 0.13 meV per atom in nine of ten, but about one magnetic run in fifty ended in another state."}, "notes": ["The hull is built from a list of measured and predicted phases of these elements, in the same method. Most of those were relaxed by a learned potential and then loosely by DFT, which in a few left the potential's cell as it was.", "In our tests the cohesive energies of 22 transition metals missed by 0.4 eV per atom on average, and a compound carries its elements' errors in proportion.", "The formation energy leaves out zero-point energy, which matters with so much hydrogen.", "An organic compound can lie far above the hull and still keep, since its bonds change only over high barriers.", "The groups are judged by their atoms' distances, and leave out bonds to metals.", "A label such as H1 counts that element's sites, in the structure's order.", "The formation energy is relative to N₂ molecules, H₂ molecules, antiferromagnetic δ-Mn (lower in r²SCAN+rVV10 than its usual form), graphite and O₂ molecules.", "Our list of phases has no other structure of this formula, so none was compared.", "Without a U, the gap in r²SCAN+rVV10 of a compound with moments on an open d shell can be several times too narrow.", "r²SCAN+rVV10 can choose the wrong magnetic order, or give one to a crystal that really has none."], "caution": "Some of these results are doubtful; see the notes after them.", "values": {"formation_energy_eV_per_atom": -0.386, "energy_above_hull_meV_per_atom": 194, "cohesive_energy_eV_per_atom": 5.03, "band_gap_eV": 0.73, "gap_is_direct": false, "least_direct_gap_eV": 0.8, "density_g_per_cm3": 1.72, "volume_Å3_per_atom": 8.91, "magnetic_order": "ferromagnetic", "kind_of_order_is_decided_in_this_method": false, "net_moment_μB_per_formula_unit": 5.0, "covalent_groups_of_non_metals_per_formula_unit": {"C10H8N2": 1, "C10H8O6": 1, "H2O": 2}, "dimensions_of_bonding": 2, "is_polar": false, "nearest_neighbours_Å": {"H–O": 0.98, "H–C": 1.08, "C–O": 1.24, "N–C": 1.34, "C–C": 1.38, "Mn–O": 2.16}, "neighbours": {"N": "2 C at 1.34 Å (118° apart) and 1 Mn at 2.25 Å", "H1, H2, H3, H5, H6, H7, H8 and H9": "1 C at 1.08 to 1.09 Å", "H4": "1 O at 1.00 Å, facing 1 O at 1.62 Å (O–H···O 166°)", "H10": "1 O at 0.98 Å, facing 1 O at 1.87 Å (O–H···O 156°)", "Mn": "4 O (2 at 2.16 and 2 at 2.19 Å) and 2 N at 2.25 Å [MnO₄N₂ octahedron]", "C1": "3 C (2 at 1.40 and 1 at 1.48 Å)", "C2": "2 O at 1.24 and 1.28 Å (126° apart) and 1 C at 1.53 Å", "C3 and C5": "1 H at 1.08 Å, 1 N at 1.34 Å and 1 C at 1.38 Å (N–C–C 123°)", "C4, C6, C7 and C8": "1 H at 1.08 Å and 2 C at 1.38 to 1.40 Å (C–C–C 120 to 121°)", "C9": "2 H at 1.09 Å (108° apart), 1 O at 1.42 Å and 1 C at 1.53 Å (O–C–C 113°)", "C10": "1 O at 1.37 Å and 2 C at 1.39 and 1.40 Å", "O1": "1 C at 1.24 Å", "O2": "1 C at 1.28 Å and 1 Mn at 2.16 Å (C–O–Mn 127°)", "O3": "2 H at 0.98 and 1.00 Å (107° apart) and 1 Mn at 2.19 Å", "O4": "2 C at 1.37 and 1.42 Å (117° apart)"}, "lowest_mixture_of_other_formulas": [{"formula": "C", "share_of_atoms": 0.387}, {"formula": "NH3·H2O", "space_group": "Pbca", "share_of_atoms": 0.275, "formation_energy_eV_per_atom": -0.675}, {"formula": "H2O", "space_group": "R-3", "share_of_atoms": 0.235, "formation_energy_eV_per_atom": -1.067, "structure_is_from": "the Materials Project"}, {"formula": "MnO(OH)", "space_group": "P2_1/c", "share_of_atoms": 0.078, "formation_energy_eV_per_atom": -1.754, "structure_is_from": "the Materials Project"}, {"formula": "CH4", "space_group": "I-43m", "share_of_atoms": 0.025, "formation_energy_eV_per_atom": -0.258, "structure_is_from": "the Materials Project"}], "energy_above_that_mixture_meV_per_atom": 194}, "structure": {"cell": {"a": 5.614, "b": 8.001, "c": 10.763, "alpha": 105.32, "beta": 96.96, "gamma": 98.8}, "sites": [["N", "2i", 0.0079, 0.2003, 0.1924], ["H", "2i", 0.1299, 0.7722, 0.3898], ["H", "2i", 0.1298, 0.9862, 0.6017], ["H", "2i", 0.2391, 0.5599, 0.2543], ["H", "2i", 0.265, 0.2445, 0.9419], ["H", "2i", 0.3107, 0.727, 0.8738], ["H", "2i", 0.3255, 0.5141, 0.6672], ["H", "2i", 0.3266, 0.1478, 0.2776], ["H", "2i", 0.3378, 0.3519, 0.4937], ["H", "2i", 0.3884, 0.5445, 0.117], ["H", "2i", 0.47, 0.1273, 0.9318], ["Mn", "1a", 0, 0, 0], ["C", "2i", 0.0026, 0.4382, 0.4359], ["C", "2i", 0.1302, 0.7159, 0.13], ["C", "2i", 0.1697, 0.706, 0.79], ["C", "2i", 0.1784, 0.5872, 0.6718], ["C", "2i", 0.1851, 0.2255, 0.2945], ["C", "2i", 0.1895, 0.3413, 0.4161], ["C", "2i", 0.2937, 0.8699, 0.4373], ["C", "2i", 0.292, 0.9909, 0.5565], ["C", "2i", 0.3229, 0.6354, 0.1945], ["C", "2i", 0.4957, 0.122, 0.6195], ["O", "2i", 0.0859, 0.3633, 0.8921], ["O", "2i", 0.209, 0.8574, 0.102], ["O", "2i", 0.3394, 0.1595, 0.9804], ["O", "2i", 0.4675, 0.2385, 0.7325]], "relaxed_in": "r²SCAN+rVV10", "before_relaxation": {"source": "a measured one from the Crystallography Open Database", "space_group": "P-1", "cell": {"a": 5.783, "b": 8.229, "c": 10.827, "alpha": 105.65, "beta": 97.48, "gamma": 97.69}, "sites": [["N", "2i", 0.0089, 0.2027, 0.194], ["H", "2i", 0.1684, 0.792, 0.4014], ["H", "2i", 0.169, 0.9917, 0.598], ["H", "2i", 0.2472, 0.5876, 0.2502], ["H", "2i", 0.274, 0.221, 0.947], ["H", "2i", 0.2804, 0.7156, 0.8602], ["H", "2i", 0.2913, 0.5202, 0.6651], ["H", "2i", 0.297, 0.162, 0.2883], ["H", "2i", 0.3017, 0.3517, 0.4864], ["H", "2i", 0.3662, 0.5587, 0.126], ["H", "2i", 0.441, 0.113, 0.938], ["Mn", "1a", 0, 0, 0], ["C", "2i", 0.0027, 0.4382, 0.4358], ["C", "2i", 0.134, 0.7265, 0.1306], ["C", "2i", 0.1619, 0.7021, 0.7895], ["C", "2i", 0.1701, 0.5841, 0.6717], ["C", "2i", 0.1763, 0.2262, 0.2977], ["C", "2i", 0.1803, 0.3403, 0.4176], ["C", "2i", 0.3021, 0.8753, 0.4409], ["C", "2i", 0.3025, 0.9955, 0.5587], ["C", "2i", 0.3191, 0.6452, 0.1937], ["C", "2i", 0.4994, 0.1208, 0.6182], ["O", "2i", 0.076, 0.347, 0.8908], ["O", "2i", 0.2084, 0.8614, 0.1021], ["O", "2i", 0.3333, 0.1484, 0.9789], ["O", "2i", 0.4735, 0.2375, 0.7318]]}}, "measured": ["Measured at an unlisted temperature: a = 5.783 Å, b = 8.229 Å, c = 10.827 Å, α = 105.65°, β = 97.48° and γ = 97.69° (Gao et al., Acta Crystallographica C, 2004; COD 2014511). The relaxed volume is 6.2% smaller. In the measured cell, the relaxed fractional coordinates put every atom but H within 0.14 Å of its measured place, and every H within 0.26 Å. A measured place of H is often rough, above all where it was found with X-rays, which hardly see H and put it too near the atom that it is bonded to."], "notes_on_the_results": {"notes": ["DFT reaches this structure both by itself and after a learned potential has taken the relaxation's first steps. No distortion of lower symmetry was looked for, except any that an order of spins or orbitals brings, so the crystal may be unstable against one.", "Another state ties with parallel spins, which are shown by convention.", "The lowest orders that were compared lie within 1 meV per magnetic atom of each other, so in this method the crystal would order only below about 10 K, if at all, unless other pairs of spins couple more strongly.", "Its volume ends 6% smaller than in the measured structure from which it began. The calculation leaves out thermal and zero-point expansion.", "The strongest bonds, judged by their lengths, form layers, and the shortest contact between those is H–O at 1.87 Å. Between atoms other than H it is O–O at 2.80 Å.", "The magnetic order is undecided, since the lowest states are too close to rank with confidence.", "The gap depends on the order: in r²SCAN+rVV10 and on the same k-points, another state, with opposed spins and no net moment, has a gap that is 0.07 eV wider.", "The band gap runs from the top of the valence bands at the zone-boundary point k = (0.5, −0.5, 0) in the majority spin to the bottom of the conduction bands at the zone-boundary point k = (0.5, −0.5, 0) in the other. The least direct gap within one spin lies at the zone-boundary point k = (0.5, −0.5, 0.5). Here k is in the reciprocal axes of the conventional cell."]}, "run_times": {"relaxation_and_ground_state": ["The learned potential PET-OMat, first guess at the structure, which DFT may not use (51 atoms): 24 s on 4 vCPUs (Intel Xeon).", "r²SCAN+rVV10 single point, 13 runs (spin-polarised): from 13 s (51 atoms, 24 k-points) to 44 s (102 atoms, 24 k-points, light settings) on 16 vCPUs (AMD EPYC), summing to 5.7 min.", "r²SCAN+rVV10 relaxation, 6 runs (spin-polarised): from 33 s (51 atoms, 56 k-points, 2 steps) to 99 s (51 atoms, 45 k-points, 16 steps) on 16 vCPUs (AMD EPYC), summing to 5.2 min.", "r²SCAN+rVV10 single point with band energies, 3 runs (51 atoms, 96 k-points, spin-polarised): from 38 s (bands at 30 k-points) to 74 s (bands at 178 k-points) on 16 vCPUs (AMD EPYC), summing to 2.8 min.", "Together these used 3.7 vCPU-hours."]}}